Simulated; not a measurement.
{"formula": "Ag5O2(PO4)2", "space_group": "P-1", "property": "band gap and magnetic moments under pressure", "method": {"name": "r²SCAN, from cells of slightly less and more volume with the shape and atoms relaxed, at 0 K", "program": "dft", "known_error": "In our tests of r²SCAN on nine mostly stiff crystals without moments, the gap's dE/d ln V was on average 1.0 eV from the measured one and its dE/dP 7 meV per GPa, though a soft crystal's error per GPa can be many times that, and those tests say nothing of a magnet's slopes."}, "notes": ["The remaining notes are on the crystal's structure and ground state.", "r²SCAN can choose the wrong magnetic order, or give one to a crystal that really has none."], "caution": "Some of these results are doubtful; see the notes after them.", "structure": {"cell": {"a": 5.294, "b": 5.854, "c": 7.965, "alpha": 98.49, "beta": 92.67, "gamma": 109.11}, "sites": [["Ag", "1a", 0, 0, 0], ["Ag", "2i", 0.0999, 0.2851, 0.6131], ["Ag", "2i", 0.3076, 0.6727, 0.0314], ["P", "2i", 0.4573, 0.1573, 0.2974], ["O", "2i", 0.0353, 0.4168, 0.8522], ["O", "2i", 0.1936, 0.0769, 0.3848], ["O", "2i", 0.323, 0.6469, 0.5797], ["O", "2i", 0.3858, 0.2602, 0.1359], ["O", "2i", 0.4525, 0.0636, 0.7651]], "relaxed_in": "r²SCAN", "starting_structure": "a calculated one from the Open Quantum Materials Database"}, "values": {"gap_slope_with_pressure_meV_per_GPa": 13.9, "gap_slope_with_log_volume_eV": -0.58, "least_direct_gap_slope_with_log_volume_eV": -0.38, "log_moment_slope_with_log_volume": -0.31, "hydrostatic_bulk_modulus_GPa": 41.8}, "ground_state": {"method": "r²SCAN", "program": "dft", "energy_above_hull_meV_per_atom": 42, "band_gap_eV": 0.09, "magnetic_order": "antiferromagnetic"}, "notes_on_the_results": {"notes": ["With 1% less and more volume (steps of 0.01 in ln V), and the shape and atoms relaxed, in the same magnetic order, the pressure changes by +0.44 and −0.39 GPa, which is a bulk modulus of 41.8 GPa. Each 1% of volume changes a by 0.39%, b by 0.50% and c by 0.36%, and the angles too.", "The r²SCAN gap changes by +6 meV when squeezed and by −6 meV when stretched, so dE/d ln V is −0.58 eV and dE/dP is 13.9 meV per GPa.", "The least direct gap changes by +4 meV when squeezed and by −4 meV when stretched, so its dE/d ln V is −0.38 eV and its dE/dP is 9.0 meV per GPa.", "The integral of the spin density's size, which is 0.07 μB per atom, changes by +0.28% when squeezed and by −0.33% when stretched, so d ln m/d ln V is −0.31.", "A slope of under 1 eV in the volume is within the method's error, so even its sign is unsure.", "The remaining notes are on the crystal's structure and ground state.", "In r²SCAN, a gap as narrow as this crystal's is often half the real one, or less."]}, "run_times": {"this_property": ["r²SCAN relaxation in a fixed cell, 11 runs (34 atoms, 96 k-points, spin-polarised): from 41 s (2 steps) to 2.0 min (5 steps) on 16 vCPUs (AMD EPYC), summing to 15 min.", "r²SCAN single point with band energies, 3 runs (34 atoms, 96 k-points, bands at 185 k-points, spin-polarised): 97 s to 2.1 min each on 16 vCPUs (AMD EPYC), summing to 5.6 min.", "Together these used 5.4 vCPU-hours."]}}